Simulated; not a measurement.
{"formula": "Rb2PtPo2", "space_group": "Immm", "property": "effective masses", "method": {"name": "r²SCAN+rVV10 without spin–orbit coupling or phonons, as the bare bands' conductivity masses, averaged over each edge's carriers at 300 K", "program": "The DFT code and BoltzTraP2 26.3.1", "known_error": "Without spin–orbit coupling, masses in compounds of Tl, Pb, Bi, Po or At can be far off, and in our tests on two lead chalcogenides were about four times the measured ones or more."}, "notes": ["A carrier's mass is the harmonic mean over directions.", "The distance to the next band is the least at one k-point, among the states within 0.1 eV of the edge.", "Spin–orbit coupling on its heavy atoms can change the masses markedly.", "Coordinates of k are in the reciprocal axes of the conventional cell.", "The remaining notes are on the crystal's structure and ground state.", "Nearly all the compounds of Po from which the hull is built are copies of like elements' compounds, so a missing competing phase is likelier than usual.", "The ground state's two gaps alone don't show whether spin–orbit coupling has inverted the bands.", "Without spin–orbit coupling, the gap in r²SCAN+rVV10 of a compound of Pb, Bi or Po can be far wider than the real one, as it is in PbTe and Bi₂Te₃.", "With spin–orbit coupling a gap in r²SCAN+rVV10 is usually too narrow, unless the bands are inverted, so it needn't be nearer the real one than the gap without."], "structure": {"cell": {"a": 4.091, "b": 8.19, "c": 10.916}, "sites": [["Rb", "4i", 0, 0, 0.2906], ["Pt", "2b", 0, 0.5, 0.5], ["Po", "4g", 0, 0.2231, 0]], "relaxed_in": "r²SCAN+rVV10", "starting_structure": "a guess, made by putting other elements into another crystal's structure, with its cell estimated from like compounds, by learned potentials and a fit to DFT's volumes"}, "values": {"electron_mass_mₑ": 0.38, "electron_masses_by_direction_mₑ": {"along a": 0.25, "along b": 0.28, "along c": 4.9}, "electron_density_of_states_mass_mₑ": 1.5, "effective_density_of_conduction_states_at_300_K_per_cm3": 4.5e+19, "conduction_bottom_at": "near k = (0.27, 0.5, 0)", "distance_to_the_next_conduction_band_eV": 2.24, "hole_mass_mₑ": 0.88, "hole_masses_by_direction_mₑ": {"along b": 0.42, "along a": 1.0, "along c": 15}, "hole_density_of_states_mass_mₑ": 3.5, "effective_density_of_valence_states_at_300_K_per_cm3": 1.7e+20, "valence_top_at": "Γ", "distance_to_the_next_valence_band_eV": 0.0}, "ground_state": {"method": "r²SCAN+rVV10", "program": "dft", "energy_above_hull_meV_per_atom": 0, "magnetic_order": "none"}, "run_times": {"this_property": ["r²SCAN+rVV10 single point with band energies, 2 runs (5 atoms, 135 k-points): 19 s (bands at 2 k-points) and 26 s (bands at 54 k-points) on 4 vCPUs (Intel Xeon).", "r²SCAN+rVV10 single point with band energies, 5 runs (5 atoms, 135 k-points): from 12 s (bands at 284 k-points) to 17 s (bands at 320 k-points) on 16 vCPUs (Intel Xeon), summing to 75 s.", "BoltzTraP2, band interpolation and Boltzmann transport (5 atoms, 4 bands, 805 irreducible k-points): 23 s on 4 vCPUs (AMD EPYC).", "Together these used 25 vCPU-minutes."]}}